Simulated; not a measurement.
{"formula": "RbAuI3", "space_group": "C2/m", "property": "relaxed structure and ground state", "method": {"name": "PBE", "program": "dft", "in_general": "The crystal is relaxed with density functional theory in a plane-wave PAW code, using PBE, a GGA functional, with spin. DFT starts from a learned potential's guess (PET-MAD or PET-OMat) where that lies near the starting structure, and from the starting structure too where the guess goes far. A few collinear magnetic orders are tried wherever a moment survives, and the relaxation keeps the starting symmetry unless such an order lowers it. All this is at 0 K, for perfectly ordered crystals, without zero-point energy, spin–orbit coupling, a Hubbard U or long-range dispersion forces.", "caveats": ["Spin–orbit coupling, which is left out, may narrow this gap. In our tests on 207 iodides, pooled over methods from PBE and r²SCAN to hybrids and G₀W₀, it took 0.2 eV off the gap in the median, and up to 0.5."]}, "values": {"volume_Å3_per_atom": 44.54, "density_g_per_cm3": 4.95, "formation_energy_eV_per_atom": -0.69, "band_gap_eV": 0.8, "least_direct_gap_eV": 0.96, "magnetic_order": "none"}, "structure": {"cell": {"a": 13.533, "b": 8.082, "c": 9.04, "beta": 115.73}, "sites": [["Rb", "4i", 0.2161, 0, 0.7174], ["Au", "2a", 0, 0, 0], ["Au", "2d", 0, 0.5, 0.5], ["I", "4i", 0.2137, 0, 0.1315], ["I", "8j", 0.0436, 0.2656, 0.3249]], "relaxed_in": "PBE", "starting_structure": "a measured one from the Crystallography Open Database", "before_relaxation": {"space_group": "C2/m", "cell": {"a": 13.594, "b": 7.932, "c": 8.725, "beta": 119.74}, "sites": [["Rb", "4i", 0.2328, 0, 0.7357], ["Au", "2a", 0, 0, 0], ["Au", "2d", 0, 0.5, 0.5], ["I", "4i", 0.2172, 0, 0.1493], ["I", "8j", 0.0357, 0.2656, 0.3177]]}}, "measured": ["Measured at 295 K: a = 13.594 Å, b = 7.932 Å, c = 8.725 Å and β = 119.74° (Matsushita et al., Acta Crystallographica E, 2005; COD 2206809). The relaxed volume is 9.0% larger. In the measured cell, the relaxed fractional coordinates put every atom within 0.21 Å of its measured place."], "notes_on_the_results": {"notes": ["Relaxed RbAuI₃: space group C2/m, 10 atoms in the primitive cell, 44.54 Å³ per atom, 4.95 g/cm³", "Neighbours: Rb has 9 I at 3.76 to 4.24 Å. Au1 has 6 I (2 at 2.61 and 4 at 3.48 Å, the nearest two 180° apart). Au2 has 4 I at 2.69 Å [AuI₄ square]. I1 has 1 Au at 2.61 Å and 3 Rb (1 at 3.76 and 2 at 4.24 Å). I2 has 2 Au at 2.69 and 3.48 Å (159° apart) and 3 Rb (1 at 3.92, 1 at 3.93 and 1 at 3.99 Å).", "Formation energy: −0.690 eV per atom, from bcc Rb (space group Im-3m), fcc Au (space group Fm-3m) and solid I₂ (space group Cmce).", "Magnetism: no moments survive from a start with parallel spins.", "Band gap (PBE): 0.80 eV, indirect, from the zone-boundary point k = (1, 0, 0) to the zone-boundary point k = (0.5, 0.5, 0). The least direct gap is 0.96 eV, at a point near k = (0, 0.51, 0). Spin–orbit coupling, which is left out, may narrow this gap. In our tests on 207 iodides, pooled over methods from PBE and r²SCAN to hybrids and G₀W₀, it took 0.2 eV off the gap in the median, and up to 0.5. Here k is in the reciprocal axes of the conventional cell."]}, "run_times": {"this_calculation": ["PBE single point, 2 runs (10 atoms): 16 s (24 k-points, spin-polarised) and 27 s (128 k-points) on 4 vCPUs (Intel Xeon).", "PBE relaxation, 2 runs (10 atoms, 48 k-points): 47 s (6 steps) and 50 s (8 steps) on 4 vCPUs (Intel Xeon).", "PBE relaxation (10 atoms, 84 k-points, 2 steps): 14 s on 16 vCPUs (Intel Xeon).", "PBE single point with band energies (10 atoms, 60 k-points, bands at 88 k-points): 9 s on 16 vCPUs (AMD EPYC).", "PBE single point with band energies (10 atoms, 60 k-points, bands at 41 k-points): 24 s on 4 vCPUs (Intel Xeon).", "Together these used 17 vCPU-minutes."]}}